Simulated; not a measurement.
{"formula": "LaMnNi4", "space_group": "Cmmm", "property": "relaxed structure and formation energy", "method": {"name": "r²SCAN", "program": "dft", "known_error": "On magnetic metals in our tests, it missed measured formation enthalpies by 0.08 eV per atom and volumes by 2% on average. Its competing phases and elements may have used any of our builds. Put on one zero, their energies agreed within 0.13 meV per atom in nine of ten, but about one magnetic run in fifty ended in another state."}, "notes": ["A learned potential took the relaxation's first steps, and DFT finished it. No distortion of lower symmetry was looked for, except any that an order of spins or orbitals brings, so the crystal may be unstable against one.", "The hull is built from a list of measured and predicted phases of these elements, in the same method. Most of those were relaxed by a learned potential and then loosely by DFT, which in a few left the potential's cell as it was.", "In our tests the cohesive energies of 22 transition metals missed by 0.4 eV per atom on average, and a compound carries its elements' errors in proportion.", "The states at the Fermi level are averaged over about 0.1 eV.", "A label such as Ni1 counts that element's sites, in the structure's order.", "r²SCAN can give a metal moments that are too large, or that the real one lacks, and can choose the wrong order."], "values": {"formation_energy_eV_per_atom": -0.254, "energy_above_hull_meV_per_atom": 19, "cohesive_energy_eV_per_atom": 4.55, "band_gap_eV": 0.0, "states_at_fermi_level_per_eV_per_atom": 0.63, "unenhanced_sommerfeld_coefficient_mJ_per_K2_per_mol_of_atoms": 1.47, "density_g_per_cm3": 8.03, "volume_Å3_per_atom": 14.77, "magnetic_order": "ferromagnetic", "kind_of_order_is_decided_in_this_method": true, "net_moment_μB_per_formula_unit": 4.9, "dimensions_of_bonding": 3, "is_polar": false, "nearest_neighbours_Å": {"Ni–Ni": 2.46, "Mn–Ni": 2.51, "La–Ni": 2.8}, "neighbours": {"La": "14 Ni (2 at 2.80, 4 at 2.96 and 8 at 3.22 Å), 4 Mn at 3.24 Å and 2 La at 4.03 Å", "Mn": "8 Ni (4 at 2.51 and 4 at 2.53 Å) and 4 La at 3.24 Å [icosahedron]", "Ni1": "6 Ni (4 at 2.46 and 2 at 2.53 Å), 2 Mn at 2.51 Å and 4 La at 3.22 Å [icosahedron]", "Ni2": "7 Ni (4 at 2.46, 2 at 2.83 and 1 at 3.07 Å), 2 Mn at 2.53 Å and 3 La (1 at 2.80 and 2 at 2.96 Å)"}, "lowest_mixture_of_other_formulas": [{"formula": "La2Ni7", "space_group": "P6_3/mmc", "share_of_atoms": 0.441, "formation_energy_eV_per_atom": -0.257, "structure_is_from": "the Materials Project"}, {"formula": "MnNi", "space_group": "Pm-3m", "share_of_atoms": 0.333, "formation_energy_eV_per_atom": -0.292, "structure_is_from": "the Materials Project"}, {"formula": "La7Ni16", "space_group": "I-42m", "share_of_atoms": 0.226, "formation_energy_eV_per_atom": -0.278, "structure_is_from": "the Materials Project"}], "energy_above_that_mixture_meV_per_atom": 19}, "measured": ["Measured on LaNi4Mn (P6/mmm): formation enthalpy -133.9 kJ/mol (298 K).", "Measured on LaNi4Mn (P6/mmm): formation enthalpy -133.9 kJ/mol, or -0.2313 eV/atom (298 K).", "Measured on LaNi4Mn (P6/mmm): formation enthalpy -0.2313 eV/atom (298 K)."], "structure": {"cell": {"a": 5.062, "b": 8.678, "c": 4.034}, "sites": [["La", "2a", 0, 0, 0], ["Mn", "2c", 0.5, 0, 0.5], ["Ni", "4f", 0.25, 0.25, 0.5], ["Ni", "4i", 0, 0.3231, 0]], "relaxed_in": "r²SCAN", "before_relaxation": {"source": "a guess, made by putting other elements into another crystal's structure, and relaxing or resizing it with learned potentials", "space_group": "Cmmm", "cell": {"a": 5.086, "b": 8.612, "c": 4.043}, "sites": [["La", "2a", 0, 0, 0], ["Mn", "2c", 0.5, 0, 0.5], ["Ni", "4f", 0.25, 0.25, 0.5], ["Ni", "4i", 0, 0.3232, 0]]}}, "notes_on_the_results": {"notes": ["The formation energy is relative to double hcp La, antiferromagnetic δ-Mn (lower in r²SCAN than its usual form) and ferromagnetic fcc Ni.", "Another structure of this formula, one from the Materials Project in space group P-6m2, lies 28 meV per atom above the crystal.", "The relaxed crystal is itself among the listed phases, one built by analogy with a form of LaNi₄Rh."]}, "run_times": {"relaxation_and_ground_state": ["The learned potential PET-OMat, first guess at the structure, which DFT may not use (6 atoms): 8 s on 4 vCPUs (AMD EPYC).", "r²SCAN single point, 6 runs (6 atoms, spin-polarised): from 8 s (96 k-points) to 31 s (960 k-points) on 4 vCPUs (AMD EPYC), summing to 1.9 min.", "r²SCAN single point, 8 runs (spin-polarised): from 12 s (12 atoms, 256 k-points, light settings) to 67 s (24 atoms, 240 k-points) on 16 vCPUs (AMD EPYC), summing to 3.1 min.", "r²SCAN relaxation, 3 runs (spin-polarised): from 12 s (6 atoms, 420 k-points, 6 steps) to 54 s (24 atoms, 120 k-points, 5 steps) on 16 vCPUs (AMD EPYC), summing to 96 s.", "r²SCAN single point with band energies (6 atoms, 960 k-points, bands at 393 k-points, spin-polarised): 16 s on 16 vCPUs (AMD EPYC).", "Together these used 89 vCPU-minutes."]}}